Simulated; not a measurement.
{"formula": "Ba3Ga2HfO8", "space_group": "P-3m1", "property": "band gap", "method": {"name": "HSE06, without phonons or spin–orbit coupling, but for the values that name the coupling", "program": "dft", "known_error": "In our tests on crystals other than halides to which it gave 4 to 6 eV, HSE06 missed 14 measured band gaps by 0.4 eV on average, nearly always too narrow, and 28 edges of absorption by as much, either way."}, "notes": ["The change that spin–orbit coupling makes to the gap is from HSE06 made self-consistent with it."], "values": {"band_gap_eV": 5.42, "gap_type": "indirect", "valence_top_at": "K", "conduction_bottom_at": "Γ", "least_direct_gap_eV": 5.47, "least_direct_gap_at": "Γ", "band_gap_with_spin_orbit_eV": 5.43, "gap_type_with_spin_orbit": "indirect, but nearly direct", "least_direct_gap_with_spin_orbit_eV": 5.44}, "structure": {"cell": {"a": 5.815, "c": 7.457}, "sites": [["Ba", "1a", 0, 0, 0], ["Ba", "2d", "1/3", "2/3", 0.3344], ["Ga", "2d", "1/3", "2/3", 0.7756], ["Hf", "1b", 0, 0, 0.5], ["O", "2d", "1/3", "2/3", 0.0127], ["O", "6i", 0.1654, 0.8346, 0.667]], "relaxed_in": "r²SCAN", "starting_structure": "a calculated one from the Alexandria database"}, "ground_state": {"method": "r²SCAN", "program": "dft", "energy_above_hull_meV_per_atom": 47, "band_gap_eV": 4.52, "band_gap_with_spin_orbit_eV": 4.52, "magnetic_order": "none"}, "run_times": {"this_property": ["HSE06 single point with band energies (14 atoms, 36 k-points, bands at 3 k-points): 17 s on 16 vCPUs (AMD EPYC).", "HSE06 single point (14 atoms, 18 k-points): 8 s on 16 vCPUs (AMD EPYC).", "HSE06+SOC single point (14 atoms, 18 k-points): 41 s on 16 vCPUs (AMD EPYC).", "Together these used 18 vCPU-minutes."]}}